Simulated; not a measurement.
{"formula": "FrAuUTe3", "space_group": "Cmcm", "property": "band gap", "method": {"name": "HSE06, without phonons or spin–orbit coupling", "program": "dft", "known_error": "We have no test on such magnets, and in our tests on four magnetic dioxides of actinides HSE06 missed the measured gap by 0.3 eV on average."}, "notes": ["Whether the gap is direct is judged in the zone of the magnetic cell, which is twice as large as the crystal's primitive cell and folds its bands.", "Spin–orbit coupling, which is left out, splits the 5f bands of uranium, and may change this gap markedly.", "HSE06 with spin–orbit coupling isn't set up here for magnets.", "The remaining notes are on the crystal's structure and ground state.", "Nearly all the compounds of Fr from which the hull is built are copies of like elements' compounds, so a missing competing phase is likelier than usual.", "A partly filled 5f shell has several states in r²SCAN, and a calculation can end in one that is up to 0.1 eV per atom above the lowest, with another gap and another ranking of the magnetic orders.", "The ground state's moments on uranium are the spins alone, without the orbital moments that spin–orbit coupling brings. The real moments on uranium, and their order, may be quite different, or they may vanish.", "Spin–orbit coupling, which is left out, splits the 5f bands of uranium, and may change the band gap markedly.", "r²SCAN+rVV10 can choose the wrong magnetic order, or give one to a crystal that really has none."], "structure": {"cell": {"a": 4.396, "b": 17.165, "c": 11.442}, "sites": [["Fr", "4c", 0, 0.2517, 0.25], ["Au", "4c", 0, 0.5384, 0.25], ["U", "4a", 0, 0, 0], ["Te", "4c", 0, 0.9378, 0.25], ["Te", "8f", 0, 0.3766, 0.5478]], "relaxed_in": "r²SCAN+rVV10", "starting_structure": "a guess, made by putting other elements into another crystal's structure, with its cell estimated from like compounds, by learned potentials and a fit to DFT's volumes"}, "values": {"band_gap_eV": 1.31, "gap_type": "indirect", "least_direct_gap_eV": 1.49, "band_gap_with_spin_orbit_eV": null}, "ground_state": {"method": "r²SCAN+rVV10", "program": "dft", "energy_above_hull_meV_per_atom": 0, "band_gap_eV": 0.6, "magnetic_order": "antiferromagnetic"}, "run_times": {"this_property": ["HSE06 single point with band energies (24 atoms, 6 k-points, bands at 2 k-points, spin-polarised): 29 min on 32 vCPUs (Intel Xeon).", "PBEsol+U single point (24 atoms, 4 k-points, spin-polarised): 5.9 min on 16 vCPUs (Intel Xeon).", "PBEsol+U single point (24 atoms, 4 k-points, spin-polarised): 81 s on 4 vCPUs (Intel Xeon).", "PBEsol+U search for the lowest filling of the orbitals (24 atoms, 4 k-points, spin-polarised, light settings): 4.9 min on 16 vCPUs (Intel Xeon).", "HSE06 single point with band energies, with its SCF unconverged, 2 runs (24 atoms, 6 k-points, bands at 2 k-points, spin-polarised): 6.2 to 11 min each on 32 vCPUs (Intel Xeon).", "Together these used 27 vCPU-hours."]}}